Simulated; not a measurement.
{"formula": "Ca3Pt7Au2", "space_group": "R-3m", "property": "relaxed structure and formation energy", "method": {"name": "r²SCAN", "program": "our DFT code", "known_error": "On alloys and other crystals with few anions or none in our tests, it missed measured formation enthalpies by 0.05 eV per atom and volumes by 1.5% on average. Its competing phases and elements may have used any of our builds. Put on one zero, their energies agreed within 0.13 meV per atom in nine of ten, but about one magnetic run in fifty ended in another state."}, "notes": ["A learned potential took the relaxation's first steps, and DFT finished it. No distortion of lower symmetry was looked for, except any that an order of spins or orbitals brings, so the crystal may be unstable against one.", "The values with spin–orbit coupling rest on a further run, with no atom moved. All the others leave it out. In our tests on six compounds, our DFT code and VASP differed by 0.01 eV per atom on average in the coupling's effect on the formation energy.", "The hull is built from a list of measured and predicted phases of these elements, in the same method. Most of those were relaxed by a learned potential and then loosely by DFT, which in a few left the potential's cell as it was.", "In our tests the cohesive energies of 22 transition metals missed by 0.4 eV per atom on average, and a compound carries its elements' errors in proportion.", "The states at the Fermi level are averaged over about 0.1 eV.", "A label such as Ca1 counts that element's sites, in the structure's order.", "The formation energy is relative to fcc Ca, fcc Pt and fcc Au.", "Our list of phases has no other structure of this formula, so none was compared."], "structure": {"cell": {"a": 5.41, "c": 26.742}, "sites": [["Ca", "3a", 0, 0, 0], ["Ca", "6c", 0, 0, 0.1414], ["Pt", "3b", 0, 0, 0.5], ["Pt", "18h", 0.1649, 0.8351, 0.247], ["Au", "6c", 0, 0, 0.3331]], "relaxed_in": "r²SCAN", "before_relaxation": {"source": "a calculated one from the Alexandria database", "space_group": "R-3m", "cell": {"a": 5.463, "c": 26.895}, "sites": [["Ca", "3a", 0, 0, 0], ["Ca", "6c", 0, 0, 0.1411], ["Pt", "3b", 0, 0, 0.5], ["Pt", "18h", 0.1647, 0.8353, 0.2468], ["Au", "6c", 0, 0, 0.3332]]}}, "values": {"formation_energy_eV_per_atom": -0.798, "energy_above_hull_meV_per_atom": 0, "cohesive_energy_eV_per_atom": 5.2, "band_gap_eV": 0.0, "states_at_fermi_level_per_eV_per_atom": 0.62, "unenhanced_sommerfeld_coefficient_mJ_per_K2_per_mol_of_atoms": 1.46, "density_g_per_cm3": 13.81, "volume_Å3_per_atom": 18.83, "magnetic_order": "none", "formation_energy_with_spin_orbit_eV_per_atom": -0.779, "band_gap_with_spin_orbit_eV": 0.0, "states_at_fermi_level_with_spin_orbit_per_eV_per_atom": 0.61, "dimensions_of_bonding": 3, "is_polar": false, "nearest_neighbours_Å": {"Pt–Pt": 2.67, "Pt–Au": 2.77, "Ca–Pt": 3.08, "Ca–Au": 3.12}, "neighbours": {"Ca1": "6 Au at 3.12 Å, 12 Pt at 3.56 Å and 2 Ca at 3.78 Å", "Ca2": "12 Pt (6 at 3.08, 3 at 3.20 and 3 at 3.22 Å) and 4 Ca (3 at 3.40 and 1 at 3.78 Å)", "Pt1": "6 Pt at 2.67 Å and 6 Ca at 3.20 Å [icosahedron]", "Pt2": "5 Pt (1 at 2.67, 2 at 2.68 and 2 at 2.73 Å), 2 Au at 2.77 and 2.80 Å and 5 Ca (2 at 3.08, 1 at 3.22 and 2 at 3.56 Å) [icosahedron]", "Au": "6 Pt (3 at 2.77 and 3 at 2.80 Å), 3 Ca at 3.12 Å and 3 Au at 3.12 Å"}, "lowest_mixture_of_other_formulas": [{"formula": "Ca3Pt8Au", "space_group": "R3m", "share_of_atoms": 0.714, "formation_energy_eV_per_atom": -0.808, "structure_is_from": "Alexandria"}, {"formula": "CaPt2", "space_group": "Fd-3m", "share_of_atoms": 0.161, "formation_energy_eV_per_atom": -1.024, "structure_is_from": "the Materials Project"}, {"formula": "CaAu6", "space_group": "C2/c", "share_of_atoms": 0.125, "formation_energy_eV_per_atom": -0.388, "structure_is_from": "OQMD"}], "energy_above_that_mixture_meV_per_atom": -7}, "notes_on_the_results": {"notes": ["The relaxed crystal is itself among the listed phases, one from Alexandria.", "No lower state came from starting with parallel spins."]}, "run_times": {"relaxation_and_ground_state": ["The learned potential PET-MAD, first guess at the structure, which DFT may not use (12 atoms): 13 s on 4 vCPUs (AMD EPYC).", "Our DFT code, r²SCAN single point, 5 runs (12 atoms): from 8 s (49 k-points, spin-polarised) to 24 s (196 k-points, spin-polarised, light settings) on 4 vCPUs (AMD EPYC), summing to 81 s.", "Our DFT code, r²SCAN relaxation, 2 runs (12 atoms): 8 s (196 k-points, 4 steps) and 13 s (500 k-points, 3 steps) on 16 vCPUs.", "Our DFT code, r²SCAN single point with band energies (12 atoms, 242 k-points, bands at 98 k-points): 13 s on 16 vCPUs (AMD EPYC).", "Our DFT code, r²SCAN single point with density of states (12 atoms, 108 k-points, 864-point k-mesh for the density of states): 11 s on 16 vCPUs (AMD EPYC).", "Our DFT code, r²SCAN+SOC single point with density of states (12 atoms, 108 k-points, 864-point k-mesh for the density of states): 53 s on 16 vCPUs (Intel Xeon).", "Together these used 32 vCPU-minutes."]}}